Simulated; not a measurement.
{"material": "amorphous HfSiO₄", "defect": "Nb in place of Si", "method": "These results are calculated by density functional theory, in the hybrid HSE06 unless a key names another functional. The film is modelled by 6 periodic cells, with no surface, which were chosen from 8 for a low energy, a wide gap and few dangling bonds. First the learned potential PET-MAD-S 1.6 quenched them from the melt at about 70 K/ps, with springs to keep hot anions from pairing. r²SCAN then aged each by keeping whichever of over 100 local disturbances lowered it, and r²SCAN+rVV10 relaxed it to zero stress. Plain r²SCAN then relaxed its atoms once more. Each site is a random Si atom of a cell. The film only relaxes about the defect, and isn't melted or annealed with it, so an impurity that was there during growth may be bonded otherwise. Our plane-wave PAW DFT code relaxed each charge at fixed volume and spin, first in r²SCAN (500 eV) from distorted starts and from the neighbouring charges' structures, and then in HSE06 (450 eV) from the best of those, at Γ. Spin–orbit coupling and zero-point motion are left out. Charged cells have Kumagai and Oba's correction, and vertical levels that of Gake et al., both in our own code, with the film's dielectric constants from perturbation theory in r²SCAN, at Γ in one to three of its cells.", "known_error": "In our tests, mostly on vacancies, H and main-group guests in oxides and nitrides, a site's thermodynamic level in HSE06 moved by 0.05 eV in VASP at the same structures (root mean square), by 0.2 in a cell four times as large, and by 0.2 with 60% more starts, which moved a mean of six sites by 0.1. Most hardly moved, and a few by 1 eV or more. Those starts moved HSE06's vertical levels by 0.4 eV, and formation energies in both HSE06 and r²SCAN by 0.2, apart from two sites in Si₃N₄. Where we compared them, HSE06's gaps of such cells lay from about 1.5 eV under measured ones (SiO₂ and AlN) to about 1 over (Nb₂O₅), so whether a level near an edge is in a real film's gap isn't settled.", "check_against_measurements": "In HSE06, eleven vertical levels in amorphous oxides were 0.9 eV from measured absorption, photoemission and detrapping energies (root mean square), which misses our bar of 0.6, though an absorption also has the attraction that these leave out. The error in a change was 1.2 eV, against 2.1 for predicting none. HSE06's thermodynamic levels in two silicate glasses failed against redox potentials in melts: under 80% of pairs were in order, and changes were worse than predicting none. A melt compensates each charge and these cells don't, and the errors follow the defect's charge, by about 1 eV for each unit.", "definitions": "A level is the Fermi level at which two relaxed charges are equal in energy, whatever barrier lies between them. A vertical level keeps the atoms of its first charge, and has no attraction between electron and hole. Each method's edges are its own highest filled and lowest empty levels of the same cell with nothing added. They can be tail states, and they and the film's own traps can lie on the miscoordinated atoms that a fast quench leaves. U is the level at which a charge gains an electron less that at which it loses one. It is given only at sites where every carrier is on or beside the defect, and the spin on the Nb changes in both steps with no bond between anions made or broken, so its mean needn't be the difference of the mean levels. A carrier counts as spread if under about half of it lies in a sphere of 15 atoms' volume. So small a cell can't hold a shallow, hydrogen-like state. A state with no unpaired electron is spin-restricted. Each method has its own state of each charge, which is the lowest that it found, except that one with a spread carrier has to be 0.7 eV lower to count, and one with a carrier trapped elsewhere 0.5 eV. Charges that weren't tried can be lower, as the film itself can trap further carriers. A bond is any contact within 0.45 Å of the covalent radii's sum that no third atom bridges at over 80°. Formation energies have the Fermi level at the method's own valence edge, and exchange atoms with bcc Nb and Si. They leave out what the glass itself gained, where undoing the defect shows a gain. If the Nb held all the change, its formal valence would be the charge plus 4. An atom's spin or share is that in its Voronoi cell.", "charges_tried": ["+1", "0", "−1"], "site": "1 of 6", "place_angstrom": [8.31, 8.41, 6.26], "bonds_of_the_Si_that_was_there_in_r2scan": "O at 1.61, O at 1.61, O at 1.63, O at 1.63 Å", "the_host_cells_atoms_by_number_of_bonds_in_r2scan": {"Hf": {"5": 2, "6": 12, "7": 2, "8": 2}, "O": {"2": 36, "3": 31, "4": 5}, "Si": {"4": 17, "5": 1}}, "structure_before_relaxing_made_from_the_r2scan_host": {"lattice_angstrom": [[11.572, 0.355, 0.356], [0.357, 11.033, -0.283], [0.352, -0.285, 11.253]], "positions_angstrom": {"Hf1": [3.25, 3.2, 6.67], "Hf2": [8.77, 5.44, 6.01], "Hf3": [0.59, 6.2, 6.61], "Hf4": [2.67, 8.62, 6.15], "Hf5": [2.84, 6.57, 9.41], "Hf6": [0.67, 9.71, -0.12], "Hf7": [3.5, 2.41, 3.36], "Hf8": [0.32, 1.63, 1.77], "Hf9": [6.57, 3.13, 6.55], "Hf10": [3.47, 0.75, 0.31], "Hf11": [0.49, 3.52, 4.79], "Hf12": [5.27, 6.72, 6.67], "Hf13": [10.59, 7.65, 10.1], "Hf14": [1.68, 0.74, 9.2], "Hf15": [11.48, 4.37, 10.07], "Hf16": [1.31, 0.48, 5.88], "Hf17": [6.05, 4.79, 9.26], "Hf18": [9.54, 1.51, 6.75], "O19": [0.95, 11.45, 3.17], "O20": [2.25, 2.2, 5.0], "O21": [1.36, 9.3, 1.7], "O22": [9.23, 7.22, 6.86], "O23": [10.44, 0.63, 1.52], "O24": [2.72, 4.37, 1.02], "O25": [3.57, 7.61, -0.39], "O26": [12.03, 2.6, 9.55], "O27": [6.79, 7.86, 6.3], "O28": [2.51, 6.87, 7.48], "O29": [1.27, 7.74, 10.05], "O30": [8.77, 8.81, 4.76], "O31": [7.35, 1.3, 6.93], "O32": [4.82, 6.25, 8.56], "O33": [0.79, 5.78, 1.98], "O34": [4.19, 7.6, 5.08], "O35": [7.98, 6.93, 1.69], "O36": [8.7, 7.55, 10.51], "O37": [-0.24, 2.93, 3.08], "O38": [8.14, 6.01, 4.29], "O39": [10.87, 5.4, 5.78], "O40": [4.35, 8.7, 7.47], "O41": [11.38, 2.32, 6.17], "O42": [5.96, 10.83, 7.88], "O43": [2.33, 1.64, 7.45], "O44": [4.88, 3.63, 7.69], "O45": [1.59, -0.82, 7.57], "O46": [10.54, 9.04, 8.75], "O47": [7.94, 2.31, 10.97], "O48": [0.63, 8.27, 6.69], "O49": [7.37, 4.51, 2.29], "O50": [1.61, 0.21, 11.35], "O51": [9.88, 5.38, 2.55], "O52": [4.13, 5.16, 5.46], "O53": [1.75, 9.58, 4.54], "O54": [8.53, -0.8, 2.84], "O55": [9.13, 0.39, 5.13], "O56": [3.86, 10.68, 9.33], "O57": [8.26, 9.83, 7.06], "O58": [7.31, 3.33, 8.68], "O59": [2.26, 4.65, 9.83], "O60": [8.8, 3.46, 6.42], "O61": [4.78, 4.02, 10.45], "O62": [3.35, 6.24, 2.9], "O63": [3.01, 2.12, 10.37], "O64": [1.59, 4.37, 6.51], "O65": [11.44, 6.11, 8.83], "O66": [4.05, 9.95, 0.64], "O67": [9.31, 1.62, 8.73], "O68": [11.15, 5.99, 11.46], "O69": [11.04, 9.53, 3.81], "O70": [12.18, 10.65, 9.55], "O71": [4.76, 1.98, 5.74], "O72": [7.08, 1.96, 2.25], "O73": [11.33, 11.1, 6.94], "O74": [7.05, 5.64, 10.69], "O75": [2.15, 4.15, 3.54], "O76": [9.59, 4.01, 9.84], "O77": [5.38, 1.24, 0.36], "O78": [3.33, -0.32, 5.83], "O79": [6.33, 10.63, 5.29], "O80": [10.3, 9.41, 0.4], "O81": [6.86, 3.3, 4.59], "O82": [6.02, 8.14, 0.68], "O83": [4.99, 3.48, 2.77], "O84": [5.7, 8.91, 9.7], "O85": [4.37, 0.65, 3.6], "O86": [2.46, 1.77, 1.84], "O87": [7.9, 0.17, 0.53], "O88": [1.85, 6.72, 5.0], "O89": [11.48, 3.96, 0.87], "O90": [6.81, 5.27, 6.91], "Si91": [6.59, 3.31, 3.01], "Si92": [7.07, 10.86, 6.71], "Si93": [3.26, 3.67, 10.72], "Si94": [2.26, 5.2, 2.3], "Si95": [9.12, -0.37, 1.41], "Si96": [0.91, 9.81, 3.16], "Si97": [11.12, 5.43, 1.56], "Si98": [4.96, 9.76, 8.54], "Si99": [9.52, 10.05, 4.04], "Si100": [4.74, 8.7, -0.11], "Si101": [7.26, 7.19, 0.26], "Si102": [11.75, 9.94, 8.05], "Si103": [6.94, 1.49, 0.7], "Si104": [8.58, 2.77, 9.56], "Si105": [3.35, 6.29, 4.53], "Si106": [4.61, 0.39, 5.17], "Si107": [8.31, 5.74, 2.7], "Nb108": [8.31, 8.41, 6.26]}}, "gap_in_hse06_ev": 5.88, "gap_in_r2scan_ev": 4.72, "levels": [{"charges": "+1/0", "above_valence_edge_in_hse06_ev": 3.93, "below_conduction_edge_in_hse06_ev": 1.95, "above_valence_edge_in_r2scan_ev": 3.22}, {"charges": "0/−1", "above_valence_edge_in_hse06_ev": 4.56, "below_conduction_edge_in_hse06_ev": 1.32, "above_valence_edge_in_r2scan_ev": 3.69}], "vertical_levels": [{"from_charge": "+1", "to_charge": "0", "above_valence_edge_in_hse06_ev": 5.1, "below_conduction_edge_in_hse06_ev": 0.78}, {"from_charge": "0", "to_charge": "+1", "above_valence_edge_in_hse06_ev": 2.71, "below_conduction_edge_in_hse06_ev": 3.17}, {"from_charge": "0", "to_charge": "−1", "above_valence_edge_in_hse06_ev": 6.21, "below_conduction_edge_in_hse06_ev": -0.33, "notes_on_hse06": ["Here it lies within the conduction band."]}, {"from_charge": "−1", "to_charge": "0", "above_valence_edge_in_hse06_ev": 2.74, "below_conduction_edge_in_hse06_ev": 3.14}], "u_by_charge_in_hse06_ev": {"0": 0.63}, "states_in_hse06": [{"charge": "+1", "unpaired_electrons": 0, "lowest_of_the_charges_tried_at_fermi_levels": "below 3.93 eV", "formation_energy_in_r2scan_ev": -1.79, "correction_included_in_hse06_ev": 0.41, "bonds_of_the_added_Nb": "O at 1.82, O at 1.86, O at 1.92, O at 1.94, O at 2.03 Å", "unpaired_electrons_tried_in_either_method": [0], "starts": {"HSE06": 1, "r²SCAN": 8}, "largest_force_ev_per_angstrom": 0.023, "relaxed_positions_of_atoms_that_moved_over_0.15_angstrom": {"Hf2": [8.89, 5.45, 5.84], "Hf3": [0.49, 6.09, 6.61], "Hf4": [2.69, 8.45, 6.17], "Hf7": [3.59, 2.6, 3.48], "Hf8": [0.39, 1.51, 1.9], "Hf9": [6.5, 3.36, 6.38], "Hf12": [5.63, 7.06, 6.95], "O19": [1.07, 11.31, 3.27], "O22": [9.73, 6.87, 7.07], "O23": [10.49, 0.46, 1.64], "O24": [2.71, 4.52, 0.95], "O27": [7.28, 8.14, 7.26], "O30": [9.09, 8.88, 5.17], "O31": [7.25, 1.58, 6.75], "O33": [0.75, 5.91, 1.91], "O34": [4.36, 7.1, 5.35], "O35": [8.07, 7.04, 1.57], "O36": [8.7, 7.51, 10.34], "O37": [-0.43, 2.72, 3.11], "O38": [8.16, 6.23, 4.21], "O39": [10.95, 5.39, 5.53], "O40": [4.47, 8.84, 7.38], "O42": [6.01, 10.97, 7.91], "O44": [4.86, 3.79, 7.6], "O46": [10.34, 9.04, 8.51], "O47": [7.85, 2.25, 10.8], "O49": [7.32, 4.7, 2.2], "O52": [3.8, 4.47, 5.05], "O53": [1.83, 9.36, 4.54], "O54": [8.54, -1.02, 2.9], "O57": [8.49, 10.51, 7.15], "O58": [7.37, 3.52, 8.57], "O60": [8.8, 3.52, 6.2], "O61": [4.78, 3.82, 10.45], "O64": [1.47, 4.28, 6.59], "O67": [9.31, 1.74, 8.62], "O72": [7.16, 2.11, 2.14], "O75": [1.9, 4.05, 3.34], "O81": [6.71, 3.48, 4.44], "O83": [4.97, 3.52, 2.49], "O85": [4.44, 0.79, 3.58], "O88": [1.95, 6.6, 5.15], "O90": [6.9, 5.48, 6.68], "Si91": [6.55, 3.45, 2.84], "Si92": [7.06, 11.13, 6.7], "Si96": [1.01, 9.66, 3.18], "Si105": [3.37, 5.98, 4.61], "Nb108": [9.01, 8.67, 7.02]}}, {"charge": "0", "unpaired_electrons": 1, "carriers": "on or beside the defect", "lowest_of_the_charges_tried_at_fermi_levels": "above 3.93 eV and below 4.56 eV", "formation_energy_in_r2scan_ev": 1.43, "bonds_of_the_added_Nb": "O at 1.87, O at 1.94, O at 1.98, O at 2.03, O at 2.13 Å", "atoms_with_most_spin": [{"atom": "Nb108", "spin": 0.74}], "unpaired_electrons_tried_in_either_method": [1], "starts": {"HSE06": 1, "r²SCAN": 13}, "largest_force_ev_per_angstrom": 0.021, "relaxed_positions_of_atoms_that_moved_over_0.15_angstrom": {"Hf3": [0.44, 6.08, 6.63], "Hf4": [2.67, 8.45, 6.17], "Hf7": [3.58, 2.61, 3.51], "Hf8": [0.4, 1.55, 1.88], "Hf9": [6.49, 3.36, 6.4], "Hf11": [0.42, 3.38, 4.75], "Hf12": [5.67, 7.12, 6.95], "O19": [1.1, 11.34, 3.25], "O22": [9.81, 6.77, 7.16], "O23": [10.5, 0.5, 1.62], "O24": [2.71, 4.52, 0.97], "O27": [7.25, 8.19, 7.18], "O30": [9.15, 8.87, 5.08], "O31": [7.21, 1.57, 6.75], "O34": [4.35, 7.12, 5.35], "O37": [-0.45, 2.71, 3.12], "O38": [8.15, 6.2, 4.26], "O39": [10.94, 5.37, 5.52], "O40": [4.42, 8.84, 7.41], "O44": [4.84, 3.76, 7.62], "O46": [10.41, 9.01, 8.58], "O49": [7.33, 4.68, 2.24], "O52": [3.79, 4.48, 5.07], "O53": [1.81, 9.37, 4.54], "O54": [8.53, -0.97, 2.86], "O55": [9.2, 0.44, 4.97], "O57": [8.52, 10.55, 7.09], "O58": [7.36, 3.52, 8.59], "O60": [8.77, 3.51, 6.24], "O62": [3.28, 6.15, 3.01], "O64": [1.44, 4.27, 6.6], "O65": [11.59, 6.08, 8.97], "O72": [7.15, 2.1, 2.16], "O75": [1.89, 4.03, 3.35], "O81": [6.69, 3.46, 4.46], "O83": [4.97, 3.51, 2.51], "O88": [1.93, 6.59, 5.16], "O90": [6.87, 5.46, 6.75], "Si91": [6.55, 3.43, 2.86], "Si92": [7.06, 11.09, 6.7], "Si96": [1.03, 9.69, 3.15], "Si105": [3.36, 5.99, 4.63], "Nb108": [9.11, 8.67, 6.93]}}, {"charge": "−1", "unpaired_electrons": 0, "carriers": "on or beside the defect", "lowest_of_the_charges_tried_at_fermi_levels": "above 4.56 eV", "formation_energy_in_r2scan_ev": 5.12, "correction_included_in_hse06_ev": -0.12, "bonds_of_the_added_Nb": "O at 1.86, O at 1.98, O at 2.00, O at 2.00, O at 2.20 Å", "unpaired_electrons_tried_in_either_method": [0, 2], "starts": {"HSE06": 1, "r²SCAN": 20}, "largest_force_ev_per_angstrom": 0.044, "relaxed_positions_of_atoms_that_moved_over_0.15_angstrom": {"Hf3": [0.44, 6.05, 6.64], "Hf4": [2.7, 8.42, 6.27], "Hf7": [3.56, 2.67, 3.49], "Hf8": [0.39, 1.5, 1.89], "Hf10": [3.51, 0.93, 0.39], "Hf11": [0.37, 3.35, 4.77], "Hf12": [5.92, 7.33, 6.82], "Hf17": [5.98, 4.93, 9.06], "Hf18": [9.38, 1.4, 6.72], "O19": [1.11, 11.28, 3.26], "O21": [1.5, 9.2, 1.7], "O22": [9.9, 6.88, 7.05], "O23": [10.53, 0.45, 1.61], "O24": [2.82, 4.53, 1.03], "O25": [3.51, 8.01, -0.54], "O26": [12.01, 2.5, 9.76], "O27": [6.97, 9.04, 6.96], "O28": [2.53, 6.83, 7.66], "O30": [9.1, 8.82, 5.06], "O31": [7.21, 1.42, 6.67], "O32": [5.15, 6.65, 8.49], "O33": [0.79, 5.95, 1.86], "O34": [4.42, 7.11, 5.38], "O36": [8.7, 7.43, 10.4], "O37": [-0.46, 2.66, 3.13], "O39": [10.89, 5.31, 5.58], "O40": [4.42, 8.93, 7.41], "O41": [11.29, 2.18, 6.19], "O42": [5.92, 11.16, 7.82], "O44": [4.8, 3.77, 7.64], "O46": [10.33, 8.99, 8.54], "O48": [0.65, 8.14, 6.78], "O51": [9.9, 5.55, 2.66], "O52": [3.78, 4.47, 5.05], "O53": [1.84, 9.32, 4.58], "O54": [8.59, -1.05, 2.85], "O55": [9.27, 0.39, 4.94], "O56": [3.87, 10.83, 9.34], "O57": [8.65, 10.57, 7.07], "O59": [1.91, 4.69, 9.98], "O61": [4.27, 4.8, 10.1], "O62": [3.28, 6.18, 3.04], "O63": [3.17, 2.29, 10.41], "O64": [1.44, 4.24, 6.6], "O66": [4.23, 10.13, 0.68], "O68": [10.96, 6.0, 11.48], "O69": [11.15, 9.41, 3.74], "O70": [12.14, 10.47, 9.54], "O75": [1.84, 4.08, 3.35], "O81": [6.7, 3.42, 4.5], "O82": [6.01, 8.15, 0.5], "O83": [5.03, 3.51, 2.52], "O84": [5.8, 9.21, 9.64], "O85": [4.38, 0.85, 3.55], "O88": [1.98, 6.59, 5.22], "Si93": [3.11, 3.85, 10.73], "Si96": [1.06, 9.64, 3.18], "Si98": [5.0, 10.02, 8.5], "Si99": [9.67, 9.98, 4.03], "Si100": [4.81, 8.93, -0.21], "Si105": [3.39, 6.0, 4.67], "Nb108": [8.92, 8.6, 6.9]}}]}